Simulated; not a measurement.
{"formula": "KTlSn2Br6", "space_group": "R3", "property": "Bader charges", "method": {"name": "r²SCAN+rVV10, with Bader's analysis of the density", "program": "our DFT code", "known_error": "In our tests on over 100 crystals, our DFT code's and VASP's mean charges of an element differed by 0.01 e in the median, and by about 0.3 e at most, in perchlorates, where our DFT code's match a calculation with all the electrons."}, "notes": ["A Bader charge is not an oxidation state: in a salt it's usually smaller, and in an alloy it also counts how the atoms share the space.", "Our own script averages the atoms' charges, and gives any maximum of the density on a bond between two like atoms of a non-metal or metalloid to those atoms.", "The values leave out spin–orbit coupling.", "The remaining notes are on the crystal's structure and ground state.", "Without spin–orbit coupling, the gap in r²SCAN+rVV10 of a halide of Tl or Pb is typically about 10% too narrow.", "With spin–orbit coupling a gap in r²SCAN+rVV10 is usually too narrow, so it needn't be nearer the real one than the gap without."], "caution": "The crystal's structure or ground state is in some doubt; see the notes after the results.", "structure": {"cell": {"a": 8.355, "c": 17.534}, "sites": [["K", "3a", 0, 0, 0], ["Tl", "3a", 0, 0, 0.5048], ["Sn", "3a", 0, 0, 0.2654], ["Sn", "3a", 0, 0, 0.7607], ["Br", "9b", 0.0477, 0.6285, 0.5204], ["Br", "9b", 0.0575, 0.412, 0.027]], "relaxed_in": "r²SCAN+rVV10", "starting_structure": "a calculated one from the Alexandria database"}, "values": {"mean_charges_e": {"K": 0.87, "Tl": 0.72, "Sn": 1.17, "Br": -0.65}, "mean_basin_volumes_Å3": {"K": 23.3, "Tl": 35.4, "Sn": 26.2, "Br": 39.9}}, "ground_state": {"method": "r²SCAN+rVV10", "program": "our DFT code", "energy_above_hull_meV_per_atom": 43, "magnetic_order": "none"}, "notes_on_the_results": {"notes": ["The remaining notes are on the crystal's structure and ground state.", "The crystal's relaxation moved far from the starting structure."]}, "run_times": {"this_property": ["Our DFT code, r²SCAN+rVV10 single point with Bader charges (10 atoms, 5×5×5 k-mesh): 39 s on 4 vCPUs (Intel Xeon)."]}}